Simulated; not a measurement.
{"formula": "CoGaCrO4", "space_group": "P4_122", "property": "band gap", "method": {"name": "HSE06, without phonons or spin–orbit coupling", "program": "dft", "known_error": "In our tests on 44 magnetic insulators of 3d metals, HSE06 missed the measured gap, mostly an edge of absorption, by 0.7 eV on average, and was usually too wide."}, "notes": ["The least direct gap is taken within one spin.", "HSE06's band edges were sought on its k-mesh, at points where the ground state's bands lie at or near their edges, and where its own levels pointed to a narrower gap. So a place that symmetry doesn't fix is usually taken from those bands, and is only rough.", "Excitations within a partly filled d shell can absorb light far below this gap.", "Coordinates of k are in the reciprocal axes of the conventional cell.", "The remaining notes are on the crystal's structure and ground state.", "r²SCAN+U can choose the wrong magnetic order, or give one to a crystal that really has none."], "structure": {"cell": {"a": 5.915, "c": 8.361}, "sites": [["Co", "4c", 0.2515, 0.2515, 0.375], ["Ga", "4a", 0, 0.2482, 0], ["Cr", "4b", 0.5, 0.2484, 0], ["O", "8d", 0.0223, 0.2488, 0.7625], ["O", "8d", 0.249, 0.4741, 0.9883]], "relaxed_in": "r²SCAN+U (U = 2.3 eV on Co and 1 eV on Cr)", "starting_structure": "a calculated one from the Open Quantum Materials Database"}, "values": {"band_gap_eV": 4.12, "gap_type": "indirect", "valence_top_at": "near k = (0.22, 0.2, 0)", "conduction_bottom_at": "near k = (0.5, 0.5, 0.43)", "least_direct_gap_eV": 4.26, "least_direct_gap_at": "near k = (0.5, 0.5, 0.43)", "sizes_of_the_largest_moments_within_atomic_spheres_μB": {"Co": 2.52, "Cr": 2.48}}, "ground_state": {"method": "r²SCAN+U", "program": "dft", "energy_above_hull_meV_per_atom": 2, "band_gap_eV": 2.96, "magnetic_order": "ferrimagnetic"}, "notes_on_the_results": {"notes": ["Both edges belong to the spin of the negative moments."]}, "run_times": {"this_property": ["HSE06 single point with band energies (28 atoms, 32 k-points, bands at 2 k-points, spin-polarised): 2.0 min on 16 vCPUs (AMD EPYC)."]}}